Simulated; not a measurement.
{"formula": "K3PdRh3O8", "space_group": "R-3m", "property": "spin–orbit splittings at the band edges", "method": {"name": "r²SCAN with spin–orbit coupling", "program": "dft", "known_error": "In our tests on 11 semiconductors with no atom heavier than tellurium, r²SCAN's split-off energies were typically 5% under the measured ones (in Carrier and Wei, arXiv:cond-mat/0403409), while its gaps are usually too narrow, and its spin splittings have had only one test against measurement (Sakano et al., arXiv:1205.3005)."}, "notes": ["The bands, and so the gap, were made self-consistent with spin–orbit coupling, with no atom moved.", "The crystal has an inversion, which with time reversal keeps every level twofold, so no band's spins are split.", "Coordinates of k are in the reciprocal axes of the conventional cell."], "caution": "The crystal's structure or ground state is in some doubt; see the notes after the results.", "values": {"r²SCAN_gap_without_the_coupling_eV": 0.8, "r²SCAN_gap_with_the_coupling_eV": 0.79, "valence_top_at": "near k = (0, 0.24, 1.39)", "conduction_bottom_at": "zone-boundary point k = (0, 0.5, 1)", "valence_spin_splitting_meV": 0, "valence_spin_splitting_coefficient_α_eV_Å": 0, "conduction_spin_splitting_meV": 0, "conduction_spin_splitting_coefficient_α_eV_Å": 0}, "structure": {"cell": {"a": 6.255, "c": 17.679}, "sites": [["K", "9d", 0.5, 0, 0.5], ["Pd", "3a", 0, 0, 0], ["Rh", "9e", 0.5, 0, 0], ["O", "6c", 0, 0, 0.2765], ["O", "18h", 0.1674, 0.8326, 0.6109]], "relaxed_in": "r²SCAN", "starting_structure": "a calculated one from the Alexandria database"}, "ground_state": {"method": "r²SCAN", "program": "dft", "energy_above_hull_meV_per_atom": 10, "magnetic_order": "none"}, "notes_on_the_results": {"notes": ["Without the coupling, neither edge is a threefold level that lies clear of the other bands, so no split-off energy is given.", "The remaining notes are on the crystal's structure and ground state.", "In our tests on compounds of Rh, Ir, Pd, Pt or Au with oxygen or a halogen, so narrow a gap in r²SCAN was typically 45 to 65% narrower than HSE06's, which may itself be too wide."]}, "run_times": {"this_property": ["r²SCAN+SOC single point with band energies (15 atoms, 108 k-points, with a search for the band edges over many further k-points): 13 s on 16 vCPUs (Intel Xeon)."]}}